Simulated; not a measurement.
{"formula": "Rb2V4O9", "space_group": "P4_2/m", "property": "lattice thermal conductivity", "of": {"temperature_K": 300}, "method": {"name": "the phonons' Boltzmann equation with three-phonon, four-phonon and isotope scattering but none by spins, and wave-like tunnelling between branches, on forces from r²SCAN+U", "program": "The DFT code, phono3py 4.13 and FourPhonon 1.3, with our own scripts for the force constants", "known_error": "In our tests near 300 K, some in PBEsol, crystals that were too anharmonic for this method or had imaginary modes came out at 0.3 to 4 times the measured value."}, "notes": ["The crystal is taken as perfectly ordered, and any mixing of its elements on one kind of site, as in a solid solution, would usually lower the conductivity, and greatly if their masses differ widely.", "The forces are those of the antiferromagnetic state that was calculated, at 0 K. Heat that the spins carry is left out, and so is their scattering of phonons. That scattering would lower the lattice's part, above all where the spins are disordered. In our test at 300 K, MnF₂, MnO and MnTe, and NiO and Fe₂O₃ with a U, came out at 0.7 to 1.4 times their measured conductivities, but Cr₂O₃ at 3.4 times.", "An element's sites are numbered in the order in which the structure lists them.", "Wavevectors q are in the reciprocal axes of the conventional cell.", "The remaining notes are on the crystal's structure and ground state.", "r²SCAN+U can choose the wrong magnetic order, or give one to a crystal that really has none.", "A U can give moments to a compound with one d electron that really has none, as it does the metal SrVO₃, and VO₂, whose ions really pair."], "caution": "Some of these results are doubtful; see the notes after them.", "structure": {"cell": {"a": 5.657, "c": 14.894}, "sites": [["Rb", "4j", 0.2465, 0.2692, 0], ["V", "8k", 0.1457, 0.2881, 0.3008], ["O", "2e", 0, 0, 0.25], ["O", "8k", 0.1878, 0.6231, 0.2869], ["O", "8k", 0.2275, 0.7749, 0.0967]], "relaxed_in": "r²SCAN+U (U = 1 eV on V)", "starting_structure": "a calculated one from the Materials Project"}, "values": {"conductivity_W_per_m_K": null}, "ground_state": {"method": "r²SCAN+U", "program": "dft", "energy_above_hull_meV_per_atom": 0, "magnetic_order": "antiferromagnetic", "kind_of_order_is_decided_in_this_method": false}, "notes_on_the_results": {"notes": ["The conductivity isn't settled, since at 300 K the calculated widths of its phonons are on average 9.2% of their frequencies, and we trust this perturbation theory only up to 8%. The fitted force constants give no imaginary phonon.", "The solution itself came to 1.00 W/(m K), as a mean over directions. That and the figures below may be far off, and count as no values. In our tests, crystals that were too anharmonic mostly came out at 0.4 to 0.9 times their measured conductivities, but CuI at 4 times. The force constants were fitted to the forces in 24 randomly displaced supercells, with Born charges found by perturbation theory with PBEsol+U, on the crystal as relaxed in that, with a U of 2.4 eV on V.", "By direction, the solution came to 1.24 W/(m K) in the plane of a and b, and 0.53 along c.", "The heat capacity is 1.96 MJ/(m³ K). In displacements as large as classical thermal motion's, the cubic forces are 17% of the harmonic ones. The strongest bonds set that figure, which says little of a loosely held atom. Over all the modes, most of which carry little heat, the phonons' widths are on average 9.2% of their frequencies. Four-phonon collisions make 20% of the scattering of those that carry the heat.", "Half of the heat is carried by phonons below 295 cm⁻¹, and nine tenths below 574, in a spectrum that reaches 1026 and whose widest gap runs from 757 to 931. Half is carried by free paths of over 1.2 nm, in modes that hold 9.7% of the heat capacity. Half is carried by phonons that are faster than 1.8 km/s, and half by those that live longer than 0.70 ps. These medians follow whichever modes still carry the heat, so more scattering can raise them. Those figures are of the mean over directions. In the worst one, half of the heat is carried by modes that hold 2.3% of the heat capacity, and the carriers' velocities have a median component that way of 1.0 km/s, and their lifetimes a median of 0.62 ps. In the best, those are 5.8%, 1.4 km/s and 0.72 ps.", "By frequency, in steps of 100 cm⁻¹ from zero, the shares of the heat are 29, 10, 12, 25, 9, 7 and 4%, with 5% above 700. By branch, counted from the lowest at each wavevector, the first 6 carry 4, 11, 3, 2, 3 and 0%, and the other 84 together 77%.", "These are the 8 modes with the largest shares of the heat on this mesh of 147 wavevectors, each with its number of equivalent wavevectors, its frequency, speed and lifetime, and their joint share: branch 2 at q = (1/7, 0, 0), ×4, 23 cm⁻¹, 3.0 km/s, 13 ps, 8.8%; branch 1 at q = (1/7, 0, 1/3), ×8, 24 cm⁻¹, 2.5 km/s, 1.3 ps, 1.1%; branch 4 at q = (1/7, 0, 0), ×4, 36 cm⁻¹, 3.3 km/s, 1.1 ps, 1.0%; branch 5 at q = (0, 0, 1/3), ×2, 31 cm⁻¹, 4.0 km/s, 1.9 ps, 1.0%; branch 3 at q = (1/7, 0, 1/3), ×8, 29 cm⁻¹, 2.0 km/s, 1.8 ps, 1.0%; branch 5 at q = (1/7, 0, 1/3), ×8, 38 cm⁻¹, 2.8 km/s, 0.66 ps, 0.8%; branch 52 at q = (2/7, 2/7, 1/3), ×8, 346 cm⁻¹, 2.7 km/s, 1.4 ps, 0.7%; branch 51 at q = (2/7, 2/7, 1/3), ×8, 344 cm⁻¹, 2.7 km/s, 1.4 ps, 0.7%. The modes nearest Γ also stand for the longer waves that the mesh misses, so their shares, and those of the lowest frequencies, depend on the mesh. The four-phonon rates are sampled at random, so the lifetime and share of a mode that is scattered mostly that way can be far off.", "It would be 20% higher without four-phonon scattering, 1% higher with one isotope of each element, and 1% lower by relaxation times, which treat every collision as resisting the flow. Tunnelling between modes gives 39% of it, or 0.39 W/(m K), which is left out of the shares of the heat above. Our own correction for the longest sound waves, which phono3py's mesh samples poorly, gives 4% of the conductivity. In grains of 100 nm, whose walls scatter every phonon, it is 0.98 W/(m K), or 98% as much. That includes 0.39 W/(m K) of tunnelling, which was calculated again with the walls' scattering added to the modes' widths. Of the heat in those grains, tunnelling aside, half is carried below 303 cm⁻¹ and nine tenths below 579, and the lowest three branches carry 15%. With tunnelling, the conductivity within such a grain is 1.20 W/(m K) along a, 1.20 along b and 0.53 along c. Tunnelling isn't calculated again for the mean values without four-phonon scattering and with one isotope of each element, but is held at 0.39 W/(m K).", "By the fitted force constants, the lowest optical mode at Γ is 12 cm⁻¹, moving the atoms mostly perpendicular to c, with 52% of its kinetic energy on V, 38% on O (18% on O3 and 16% on O2) and 10% on Rb; and the lowest mode of the waves that double the cell, at Z, is 3 cm⁻¹, moving the atoms mostly perpendicular to c, with 43% of its kinetic energy on V, 31% on O (14% on O3 and 13% on O2) and 25% on Rb. Under 40 cm⁻¹ the fit can be off by tens of cm⁻¹, and can hide a weak instability. A mode can be low because its atoms are heavy, so these shares needn't show which atom is held most loosely.", "At 300 K its phonons are strongly damped. Heat then also shifts their frequencies, which is left out, and can change the value by a third or more.", "Its harmonic spectrum, by frozen waves, leaves it unsettled whether any mode is imaginary. The lowest came out at 7i cm⁻¹ at Z.", "The remaining notes are on the crystal's structure and ground state.", "The magnetic order is undecided, since the lowest states are too close to rank with confidence."]}, "run_times": {"this_property": ["Drawing of randomly displaced supercells: 3 s on 4 vCPUs (AMD EPYC).", "r²SCAN+U single point, 28 runs (spin-polarised): from 67 s (180 atoms, 2 k-points) to 13 min (300 atoms, 3 k-points) on 16 vCPUs (AMD EPYC), summing to 87 min.", "PBEsol+U single point, 3 runs (60 atoms, spin-polarised): from 12 s (18 k-points) to 36 s (75 k-points) on 16 vCPUs (AMD EPYC), summing to 63 s.", "PBEsol+U search for the lowest filling of the orbitals (60 atoms, 4 k-points, spin-polarised, light settings): 30 s on 4 vCPUs (AMD EPYC).", "PBEsol+U relaxation (60 atoms, 18 k-points, spin-polarised, 5 steps): 23 s on 16 vCPUs (AMD EPYC).", "PBEsol+U single point with band energies, 3 runs (60 atoms, 75 k-points, spin-polarised): from 37 s (bands at 10 k-points) to 1.7 min (bands at 18 k-points) on 16 vCPUs, summing to 3.0 min.", "PBEsol+U DFPT permittivity and Born charges with their ground state (60 atoms, 16 k-points, further k-points of its own for the field's response, spin-polarised): 1.9 min on 16 vCPUs (AMD EPYC).", "phono3py and FourPhonon, phonon Boltzmann transport with three-phonon scattering and randomly sampled four-phonon processes, after a fit of force constants to given forces (30 atoms, 147 three-phonon q-points): 5.5 min on 16 vCPUs (AMD EPYC).", "Together these used 26 vCPU-hours."]}}